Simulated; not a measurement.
{"formula": "RbFe(SeO3)(SeO4)", "space_group": "R-3m", "property": "Raman spectrum", "method": {"name": "harmonic modes at Γ, from force constants by displacements in r²SCAN+U, and Raman tensors by perturbation theory in PBEsol, with Placzek's formula for a powder's areas at 532 nm and 300 K, off resonance", "program": "The DFT code, with our own scripts for the modes, their symmetries and their areas", "known_error": "In our tests on 11 magnets with a gap, ten of them with a U, half of 62 measured Raman lines were met within 1.2%, and nine in ten within 3.8%; none of those crystals had an imaginary mode at Γ."}, "notes": ["Strongest means of largest area. Widths aren't calculated, and a narrow line may stand taller.", "At third order the DFT code takes a magnet only in a GGA without a U, whose gap is usually far too narrow, and the response may then be several times too large. So the lines' areas, the permittivity and any longitudinal frequency are unsettled, and nothing that rests on them counts as a value.", "Only a few kinds of bond are examined in naming a mode's motion, so it may also stretch others.", "The magnetic order has less symmetry than the atoms, and the modes are averaged over its domains, so any splitting that it causes is left out.", "Scattering by magnons is left out.", "Wavevectors q are in the reciprocal axes of the conventional cell.", "The remaining notes are on the crystal's structure and ground state.", "In our tests on oxides, the gap in r²SCAN with a U missed measured ones by 0.5 eV on average, and was about as often too wide as too narrow.", "r²SCAN+U can choose the wrong magnetic order, or give one to a crystal that really has none."], "caution": "Some of these results are doubtful; see the notes after them.", "values": {"lines_allowed_by_symmetry": 18, "strongest_line_cm-1": null, "strongest_line_percent_of_area": null, "strongest_line_efficiency_1e-9_per_cm_per_sr": null, "total_efficiency_1e-9_per_cm_per_sr": null, "lines": [{"frequency_cm-1": 34, "symmetry": "Eg", "area_percent_of_strongest": null, "kinetic_energy_and_motion": "Se 47%, O 34%, Fe 19%"}, {"frequency_cm-1": 45, "symmetry": "A1g", "area_percent_of_strongest": null, "kinetic_energy_and_motion": "Se 49%, O 34%, Fe 17%"}, {"frequency_cm-1": 59, "symmetry": "Eg", "area_percent_of_strongest": null, "kinetic_energy_and_motion": "O 65%, Se 33%"}, {"frequency_cm-1": 146, "symmetry": "Eg", "area_percent_of_strongest": null, "kinetic_energy_and_motion": "O 76%, Se 20%; turns SeO₄ groups"}, {"frequency_cm-1": 165, "symmetry": "A1g", "area_percent_of_strongest": null, "kinetic_energy_and_motion": "Se 73%, O 23%; shifts SeO₃ groups"}, {"frequency_cm-1": 216, "symmetry": "Eg", "area_percent_of_strongest": null, "kinetic_energy_and_motion": "Fe 43%, O 36%, Se 22%"}, {"frequency_cm-1": 249, "symmetry": "A1g", "area_percent_of_strongest": null, "kinetic_energy_and_motion": "Fe 67%, Se 23%"}, {"frequency_cm-1": 273, "symmetry": "Eg", "area_percent_of_strongest": null, "kinetic_energy_and_motion": "O 82%"}, {"frequency_cm-1": 320, "symmetry": "Eg", "area_percent_of_strongest": null, "kinetic_energy_and_motion": "O 96%; bends SeO₄ groups"}, {"frequency_cm-1": 391, "symmetry": "Eg", "area_percent_of_strongest": null, "kinetic_energy_and_motion": "O 70%, Se 29%; bends SeO₄ groups"}, {"frequency_cm-1": 395, "symmetry": "A1g", "area_percent_of_strongest": null, "kinetic_energy_and_motion": "O 87%; bends SeO₄ groups"}, {"frequency_cm-1": 453, "symmetry": "Eg", "area_percent_of_strongest": null, "kinetic_energy_and_motion": "O 79%; stretches Fe–O"}, {"frequency_cm-1": 595, "symmetry": "A1g", "area_percent_of_strongest": null, "kinetic_energy_and_motion": "O 77%; bends SeO₃ groups"}, {"frequency_cm-1": 678, "symmetry": "Eg", "area_percent_of_strongest": null, "kinetic_energy_and_motion": "O 81%, Se 19%; stretches Se–O antisymmetrically"}, {"frequency_cm-1": 816, "symmetry": "Eg", "area_percent_of_strongest": null, "kinetic_energy_and_motion": "O 81%, Se 19%; stretches Se–O antisymmetrically"}, {"frequency_cm-1": 834, "symmetry": "A1g", "area_percent_of_strongest": null, "kinetic_energy_and_motion": "O 92%; stretches Se–O symmetrically"}, {"frequency_cm-1": 893, "symmetry": "A1g", "area_percent_of_strongest": null, "kinetic_energy_and_motion": "O 99%; stretches Se–O symmetrically"}, {"frequency_cm-1": 972, "symmetry": "A1g", "area_percent_of_strongest": null, "kinetic_energy_and_motion": "O 77%, Se 23%; stretches Se–O antisymmetrically"}], "optical_modes_by_where_symmetry_allows_them": {"Raman": "8A1g + 10Eg", "infrared": "9A2u + 11Eu", "neither Raman nor infrared": "2A1u + 2A2g"}, "mean_electronic_permittivity_in_PBEsol": null}, "structure": {"cell": {"a": 5.447, "c": 40.867}, "sites": [["Rb", "3a", 0, 0, 0], ["Rb", "3b", 0, 0, 0.5], ["Fe", "6c", 0, 0, 0.0981], ["Se", "6c", 0, 0, 0.2289], ["Se", "6c", 0, 0, 0.385], ["O", "6c", 0, 0, 0.3455], ["O", "18h", 0.1594, 0.8406, 0.791], ["O", "18h", 0.1646, 0.8354, 0.6012]], "relaxed_in": "r²SCAN+U (U = 2.5 eV on Fe)", "starting_structure": "a measured one from the Crystallography Open Database"}, "ground_state": {"method": "r²SCAN+U", "program": "dft", "energy_above_hull_meV_per_atom": 0, "magnetic_order": "antiferromagnetic"}, "notes_on_the_results": {"notes": ["Its lines under 50 cm⁻¹ aren't counted among the strongest, in the shares or in the efficiencies. They lie close to the laser's own line, and their areas go nearly as the inverse square of an unsure frequency. As calculated, and in percent of the strongest line above 50 cm⁻¹, those areas are 3 at 34 and under 1 at 45 cm⁻¹.", "By the unsettled areas, the line of largest area above 50 cm⁻¹, at 893 cm⁻¹ and of symmetry A1g, has an efficiency of 884 × 10⁻⁹ per cm and steradian, and 23% of the area of all the lines above 50 cm⁻¹. Together, they have 3764 × 10⁻⁹ per cm and steradian.", "The line at 816 cm⁻¹ is 84% as strong as the strongest, so a small error could make them change places.", "In the vibration at 893 cm⁻¹, with the largest move of an atom taken as 0.1 Å, the first-order changes of length include +0.01 to +0.10 Å for Se–O (1.61 to 1.71 Å long, and changing most at 1.65) and −0.10 to −0.01 Å for Fe–O (1.96 to 2.08 Å long, and changing most at 2.08).", "For the three strongest lines above 50 cm⁻¹ by the unsettled areas, the sites with at least 15% of the kinetic energy are: O3 (77%) and O1 (21%) in the A1g line at 893 cm⁻¹; O3 (81%) and Se2 (19%) in the Eg line at 816 cm⁻¹; O2 (81%) and Se1 (19%) in the Eg line at 678 cm⁻¹. An element's sites are numbered in the structure's order.", "With a least direct gap of only 0.82 eV in PBEsol, the Raman strengths are rough, and in our test a gap of 1.2 eV gave ZnO the wrong strongest line. They grow fast as a gap narrows, so any error in the gap shows in them, and a laser of 2.33 eV that is near the real gap, or above it, gives other strengths, by resonance.", "An imaginary frequency means that in r²SCAN+U the crystal would distort along that vibration. Moving the atoms along the vibration at 81i cm⁻¹ would lower the space group to R-3.", "An imaginary mode, A2g at 81i cm⁻¹, isn't Raman-active, and so isn't among the lines.", "Its harmonic spectrum, by frozen waves, has a mode of 81i cm⁻¹ at q = (0, 0, 3/2), so the crystal may distort at 0 K, and all of this is for the undistorted structure.", "The remaining notes are on the crystal's structure and ground state.", "A non-collinear magnetic order, of which none was calculated, is likely to be lower."]}, "run_times": {"this_property": ["r²SCAN+U finite-difference Γ-point phonons with their ground state (44 atoms, 25 k-points, spin-polarised): 16 min on 16 vCPUs (AMD EPYC).", "PBEsol single point, 3 runs (44 atoms, spin-polarised): from 8 s (15 k-points) to 26 s (60 k-points) on 16 vCPUs (Intel Xeon), summing to 44 s.", "PBEsol DFPT Raman tensors and χ⁽²⁾ with their ground state (44 atoms, 15 k-points, 120-point k-mesh for the field's response in a reduced basis, spin-polarised): 4.8 h on 32 vCPUs (Intel Xeon).", "PBEsol single point with band energies, 2 runs (44 atoms, 60 k-points, spin-polarised): 39 s (bands at 5 k-points) and 2.8 min (bands at 85 k-points) on 16 vCPUs (Intel Xeon).", "Together these used 157 vCPU-hours."]}}